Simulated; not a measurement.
{"material": "amorphous Ge₂₀Se₄₈Te₃₂", "nominal_atomic_percent": {"Ge": 20.0, "Se": 48.0, "Te": 32.0}, "how_its_cells_were_made": "A learned potential (a NEP) cooled 6 melts of about 100 atoms (starting temperature 1200 K) at 0.7 K/ps, under 0.3 GPa, and another, PET-MAD, annealed them. VASP, in r²SCAN+rVV10 without spin, then relaxed each glass's atoms and volume at 0 K. The melts were cooled under a load, which was chosen to bring six trial glasses near their measured densities. So fast a quench leaves more disorder than a real glass has, and the composition may really crystallise or unmix.", "cells": 6, "density": {"method": "The volume that VASP's r²SCAN+rVV10 gave after the learned potential's quench.", "known_error": "It was about 4% under the measured density in 32 chalcogenide glasses and films.", "g_per_cm3": 4.72}, "thermal_conductivity": {"method": "Calculated by the harmonic theory of Allen and Feldman, in r²SCAN+rVV10 without spin, by our plane-wave PAW DFT code. That relaxed each cell's atoms again at its volume, to 0.003 eV/Å, and found its force constants by perturbation theory, at 300 eV and Γ. They were interpolated to 4×4×4 wavevectors, with the long-ranged forces of the Born charges. Those forces are left out in cells 1, 2 and 3, where the filled and empty levels at that k-point, which may be a defect's, lie within 0.5 eV, and the levels there are smeared by 0.05 eV. A mode's diffusivity sums its couplings to the others by the heat flux, and we gave that sum's delta function a Gaussian's standard deviation of 0.33 to 0.34 meV, which is four spacings of the lower half of the modes. The modes have Bose–Einstein statistics, and the structure is frozen at every temperature. Anharmonicity, the long free paths of sound waves, any electrons' heat and a film's interfaces are left out.", "known_error": "It usually reads low, and it failed its check on changes. For about 35 chalcogenide glasses and films at room temperature, it gave a median of about 0.75 of the measured value, and 0.6 to 1.15 for eight in ten. Most bulk selenides read about 0.7, as did Ge₂Sb₂Te₅, the best-measured film, while one laboratory's films and two Te-rich glasses mostly read high. It followed the changes among bulk Ge–Ga–Se glasses, but among like tellurides it did worse than assuming none. Other temperatures are unchecked, and many such glasses soften or crystallise below 600 K.", "numerical_tests": "In tests on about ten chalcogenide cells, another k-point moved the value at 300 K by up to 4%, and the recommended 500 eV by about 1% at most. Leaving out the Born charges' forces lowered it by 2 to 6%. VASP's force constants, with our own sum, gave 7% more in one cell. Twice the atoms moved GeSe₂'s by −1 ± 3%.", "at_300_k_w_per_m_k": 0.127, "its_standard_error_over_the_cells": 0.003, "by_cell_at_300_k_w_per_m_k": {"1": 0.126, "2": 0.117, "3": 0.119, "4": 0.126, "5": 0.136, "6": 0.135}, "thermal_diffusivity_at_300_k_mm2_per_s": 0.105, "by_temperature_w_per_m_k": {"100 K": 0.118, "150 K": 0.123, "200 K": 0.125, "250 K": 0.126, "300 K": 0.127, "400 K": 0.127, "500 K": 0.127, "600 K": 0.128}}, "minimum_thermal_conductivity": {"method": "Cahill and Pohl's formula, for comparison, with the speeds of sound from Voigt's averages of VASP's r²SCAN+rVV10 elastic constants. For those a learned potential proposed how the ions follow a strain.", "known_error": "It reads high. For about 35 chalcogenides, the value at 300 K was a median 1.3 times the measured one, and 1.1 to 2.1 for eight in ten. Such cells' Young's moduli average about 14% under the measured ones, so the speeds are probably a little low.", "longitudinal_and_transverse_speeds_km_per_s": [2.09, 1.14], "at_300_k_w_per_m_k": 0.23, "at_high_temperature_w_per_m_k": 0.24}, "thermodynamics": {"method": "Our harmonic sums over the same r²SCAN+rVV10 modes of our DFT code, at constant volume.", "known_error": "They weren't checked against measurements. They leave out anharmonicity, expansion, the glass transition and the configurational entropy.", "heat_capacity_j_per_g_k": {"100 K": 0.195, "150 K": 0.227, "200 K": 0.242, "250 K": 0.251, "300 K": 0.256, "400 K": 0.261, "500 K": 0.263, "600 K": 0.264}, "vibrational_entropy_at_300_k_j_per_k_and_mole_of_atoms": 44.1, "zero_point_energy_mev_per_atom": 24.3}, "vibrations": {"method": "Our sums over the same harmonic r²SCAN+rVV10 modes and Allen–Feldman diffusivities of our DFT code, with the cells pooled. A participation ratio is 1 where all atoms share a mode's energy equally.", "known_error": "They weren't checked against measurements. In four cells of various glasses, VASP's wavenumbers agreed within about 5 cm⁻¹ (root mean square). So small a cell describes the lowest band poorly, and overstates a localised mode's participation ratio.", "columns": ["per cent of the modes", "their mean diffusivity in mm²/s", "per cent of the conductivity at 300 K", "their mean participation ratio at Γ", "per cent of the infrared intensity at Γ, by the Born charges of cells 4, 5 and 6"], "by_wavenumber_per_cm": {"0 to 20": [3.7, 0.398, 14.6, 0.35, 0.3], "20 to 40": [10.5, 0.255, 26.7, 0.43, 1.2], "40 to 60": [11.9, 0.182, 21.5, 0.43, 2.7], "60 to 80": [12.8, 0.139, 17.6, 0.44, 3.7], "80 to 100": [10.9, 0.088, 9.4, 0.37, 4.1], "100 to 120": [7.3, 0.059, 4.2, 0.29, 6.0], "120 to 140": [3.7, 0.031, 1.1, 0.17, 6.3], "140 to 160": [3.4, 0.014, 0.4, 0.09, 2.9], "160 to 180": [4.7, 0.013, 0.6, 0.1, 3.3], "180 to 200": [5.0, 0.012, 0.5, 0.08, 5.5], "200 to 220": [5.1, 0.008, 0.4, 0.07, 5.0], "220 to 240": [4.2, 0.009, 0.3, 0.07, 10.1], "240 to 260": [4.8, 0.02, 0.8, 0.11, 21.9], "260 to 280": [4.4, 0.024, 0.9, 0.12, 13.4], "280 to 300": [4.7, 0.016, 0.6, 0.1, 8.3], "300 to 320": [2.9, 0.012, 0.3, 0.09, 5.3], "320 to 340": [0.1, 0.001, 0.0, 0.04, 0.0]}}, "dielectric_response": {"method": "Perturbation theory in r²SCAN+rVV10 by our DFT code, on one shifted k-point, with the ions' part from the harmonic modes at Γ. One soft mode can dominate that part in a cell, so these are medians over cells 4, 5 and 6.", "known_error": "These weren't checked against measurements, and defect levels in a quenched cell's gap can inflate them. In 99 chalcogenide cells the electronic constant was a median 6% above that of a method in VASP, and the static one 9%. In cells 4, 5 and 6, the program warned that the k-points may be too few for this response.", "electronic_dielectric_constant": 9.83, "static_dielectric_constant": 14.6, "mean_born_charges_e": {"Ge": 2.51, "Se": -1.25, "Te": 0.31}}, "run_times": ["r²SCAN+rVV10 relaxation, perturbation theory and Allen–Feldman sums in our DFT code, 3 runs (100 atoms): 2,723 to 3,140 s each on 16 vCPUs (AMD EPYC).", "r²SCAN+rVV10 relaxation, perturbation theory with a field and Allen–Feldman sums in our DFT code, 3 runs (100 atoms): 1,051 to 2,897 s each on 16 vCPUs (AMD EPYC)."]}